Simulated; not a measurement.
{"formula": "AgIrTe4", "space_group": "P2/m", "property": "relaxed structure and formation energy", "method": {"name": "r²SCAN+rVV10", "program": "dft", "known_error": "On compounds with a large volume per atom in our tests, it missed measured formation enthalpies by 0.06 eV per atom and volumes by 1.7% on average. Its competing phases and elements may have used one too. Put on one zero, their energies agreed within 0.13 meV per atom in nine of ten, but about one magnetic run in fifty ended in another state."}, "notes": ["A learned potential took the relaxation's first steps, and DFT finished it. No distortion of lower symmetry was looked for, except any that an order of spins or orbitals brings, so the crystal may be unstable against one.", "The values with spin–orbit coupling rest on a further run, with no atom moved. All the others leave it out.", "The hull is built from a list of measured and predicted phases of these elements, in the same method. Most of those were relaxed by a learned potential and then loosely by DFT, which in a few left the potential's cell as it was.", "In our tests the cohesive energies of 22 transition metals missed by 0.4 eV per atom on average, and a compound carries its elements' errors in proportion.", "The states at the Fermi level are averaged over about 0.1 eV.", "A label such as Te1 counts that element's sites, in the structure's order.", "The formation energy is relative to fcc Ag, fcc Ir and trigonal Te.", "Our list of phases has no other structure of this formula, so none was compared."], "values": {"formation_energy_eV_per_atom": -0.181, "energy_above_hull_meV_per_atom": 29, "cohesive_energy_eV_per_atom": 3.64, "band_gap_eV": 0.0, "states_at_fermi_level_per_eV_per_atom": 0.27, "unenhanced_sommerfeld_coefficient_mJ_per_K2_per_mol_of_atoms": 0.63, "density_g_per_cm3": 8.49, "volume_Å3_per_atom": 26.41, "magnetic_order": "none", "formation_energy_with_spin_orbit_eV_per_atom": -0.173, "band_gap_with_spin_orbit_eV": 0.0, "states_at_fermi_level_with_spin_orbit_per_eV_per_atom": 0.31, "dimensions_of_bonding": 3, "is_polar": false, "nearest_neighbours_Å": {"Ir–Te": 2.65, "Ag–Te": 2.74}, "neighbours": {"Ag": "6 Te (4 at 2.74 and 2 at 3.15 Å) [AgTe₆ octahedron, uneven bonds, angles 77 to 103°]", "Ir": "6 Te (2 at 2.65 and 4 at 2.67 Å) [IrTe₆ octahedron, angles 81 to 99°]", "Te1": "2 Ir at 2.67 Å, 1 Te at 2.88 Å and 1 Ag at 3.15 Å", "Te2": "1 Ir at 2.65 Å and 2 Ag at 2.74 Å"}, "lowest_mixture_of_other_formulas": [{"formula": "IrTe3", "space_group": "P2_1/c", "share_of_atoms": 0.667, "formation_energy_eV_per_atom": -0.284, "structure_is_by_analogy": true}, {"formula": "Ag2Te", "space_group": "P2_1/c", "share_of_atoms": 0.25, "formation_energy_eV_per_atom": -0.081, "structure_is_from": "the Materials Project"}, {"formula": "Te", "share_of_atoms": 0.083}], "energy_above_that_mixture_meV_per_atom": 29}, "structure": {"cell": {"a": 5.256, "b": 4.063, "c": 7.424, "beta": 91.71}, "sites": [["Ag", "1a", 0, 0, 0], ["Ir", "1f", 0, 0.5, 0.5], ["Te", "2m", 0.2794, 0, 0.3806], ["Te", "2n", 0.2357, 0.5, 0.8207]], "relaxed_in": "r²SCAN+rVV10", "before_relaxation": {"source": "a calculated one from the Alexandria database", "space_group": "P2/m", "cell": {"a": 5.291, "b": 4.123, "c": 7.576, "beta": 90.83}, "sites": [["Ag", "1a", 0, 0, 0], ["Ir", "1f", 0, 0.5, 0.5], ["Te", "2m", 0.2798, 0, 0.3823], ["Te", "2n", 0.2282, 0.5, 0.8159]]}}, "notes_on_the_results": {"notes": ["Through its 6 Te, Ag shares edges with 2 Ag and 4 Ir. Through its 6 Te, Ir shares edges with 4 Ag and 2 Ir.", "The relaxed crystal is itself among the listed phases, one from Alexandria.", "No lower state came from starting with parallel spins.", "Its electrons could fill whole bands, but these overlap the next by at least 0.86 eV."]}, "run_times": {"relaxation_and_ground_state": ["The learned potential PET-MAD, first guess at the structure, which DFT may not use (6 atoms): 13 s on 4 vCPUs (AMD EPYC).", "r²SCAN+rVV10 single point, 2 runs (6 atoms): 14 s (210 k-points, light settings) and 16 s (60 k-points, spin-polarised) on 4 vCPUs (AMD EPYC).", "r²SCAN+rVV10 single point, 3 runs (6 atoms): from 8 s to 10 s (both of those: 210 k-points, spin-polarised, light settings) on 16 vCPUs (AMD EPYC), summing to 28 s.", "r²SCAN+rVV10 relaxation (6 atoms, 252 k-points, 8 steps): 14 s on 16 vCPUs (AMD EPYC).", "r²SCAN+rVV10 single point with band energies (6 atoms, 280 k-points, bands at 387 k-points): 16 s on 16 vCPUs (AMD EPYC).", "r²SCAN+rVV10 single point with density of states (6 atoms, 120 k-points, 960-point k-mesh for the density of states): 10 s on 16 vCPUs (AMD EPYC).", "r²SCAN+rVV10+SOC single point with density of states (6 atoms, 120 k-points, 960-point k-mesh for the density of states): 29 s on 16 vCPUs (AMD EPYC).", "Together these used 29 vCPU-minutes."]}}